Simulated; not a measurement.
{"formula": "Cs3AgCa2F9", "space_group": "C2/m", "property": "electric field gradients and quadrupole couplings", "method": {"name": "r²SCAN", "program": "dft", "known_error": "In our tests on 74 crystals, none a known magnet or with a U, 83 quadrupole couplings lay typically 10% from the measured ones, but small ones can be far off, and in four salts with nearly degenerate d orbitals Fe's Mössbauer splittings were mostly 1.6 to 3 times too large."}, "notes": ["The gradients are for atoms at rest. Vzz is the tensor's principal value of largest size. A coupling is the size of eQVzz/h, for the isotope's tabulated quadrupole moment Q (Stone, IAEA, INDC(NDS)-0833, 2021). A site's number counts its element's sites in the structure's order.", "The gradients are those of the magnetic state, whose order, uneven filling of the orbitals or slight distortion can give a site a gradient or an asymmetry that the structure's symmetry forbids. Where it makes a site's atoms differ, the largest is given. An NQR line leaves out the hyperfine field of that order, which would split it.", "The remaining notes are on the crystal's structure and ground state.", "r²SCAN can choose the wrong magnetic order, or give one to a crystal that really has none."], "caution": "The crystal's structure or ground state is in some doubt; see the notes after the results.", "structure": {"cell": {"a": 10.914, "b": 6.42, "c": 7.801, "beta": 91.79}, "sites": [["Cs", "2a", 0, 0, 0], ["Cs", "4i", 0.3364, 0, 0.3385], ["Ag", "2c", 0, 0, 0.5], ["Ca", "4i", 0.331, 0, 0.8344], ["F", "2b", 0, 0.5, 0], ["F", "4e", 0.25, 0.25, 0], ["F", "4i", 0.155, 0, 0.6624], ["F", "8j", 0.0894, 0.2537, 0.3318]], "relaxed_in": "r²SCAN", "starting_structure": "a calculated one from the Alexandria database"}, "values": {"sites": {"Cs1": {"Vzz_1e21_V_per_m2": -1.51, "asymmetry": 0.77, "isotope": "133Cs", "quadrupole_coupling_size_MHz": 0.125, "highest_NQR_line_MHz": 0.025}, "Cs2": {"Vzz_1e21_V_per_m2": -1.31, "asymmetry": 0.18, "isotope": "133Cs", "quadrupole_coupling_size_MHz": 0.108, "highest_NQR_line_MHz": 0.023}, "Ag": {"Vzz_1e21_V_per_m2": 25.4, "asymmetry": 0.02}, "Ca": {"Vzz_1e21_V_per_m2": 0.98, "asymmetry": 0.14, "Vzz_axis": "towards a neighbouring F", "isotope": "43Ca", "quadrupole_coupling_size_MHz": 0.969, "highest_NQR_line_MHz": 0.207}, "F1": {"Vzz_1e21_V_per_m2": 1.26, "asymmetry": 0.03}, "F2": {"Vzz_1e21_V_per_m2": 1.4, "asymmetry": 0.11}, "F3": {"Vzz_1e21_V_per_m2": 11.8, "asymmetry": 0.0}, "F4": {"Vzz_1e21_V_per_m2": 5.2, "asymmetry": 0.01}}}, "ground_state": {"method": "r²SCAN", "program": "dft", "energy_above_hull_meV_per_atom": 28, "magnetic_order": "ferromagnetic", "kind_of_order_is_decided_in_this_method": false}, "notes_on_the_results": {"notes": ["The remaining notes are on the crystal's structure and ground state.", "The crystal's relaxation began in space group P-3m1 with 15 atoms in the primitive cell, and didn't keep that symmetry.", "The magnetic order is undecided, since the lowest states are too close to rank with confidence.", "Without a U, the gap in r²SCAN of a compound with moments on an open d shell can be several times too narrow."]}, "run_times": {"this_property": ["r²SCAN single point with electric field gradients (15 atoms, 144 k-points, spin-polarised): 47 s on 16 vCPUs (Intel Xeon)."]}}